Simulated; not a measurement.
{"formula": "Ba4Ir2CuZn", "space_group": "P-6m2", "property": "electric field gradients and quadrupole couplings", "method": {"name": "r²SCAN+rVV10", "program": "dft", "known_error": "These runs use's own PAW data, which differ from the ground state's."}, "notes": ["The gradients are for atoms at rest. Vzz is the tensor's principal value of largest size. A coupling is the size of eQVzz/h, for the isotope's tabulated quadrupole moment Q (Stone, IAEA, INDC(NDS)-0833, 2021). A site's number counts its element's sites in the structure's order.", "Spin–orbit coupling is left out, which can move the gradients at and beside Ir. In our tests it moved some heavy elements' by next to nothing, and Bi's in Bi₂Se₃ by over half."], "caution": "Some of these results are doubtful; see the notes after them.", "values": {"sites": {"Ba1": {"Vzz_1e21_V_per_m2": -6.24, "asymmetry": 0.0, "isotope": "137Ba", "quadrupole_coupling_size_MHz": 35.6, "highest_NQR_line_MHz": 17.8}, "Ba2": {"Vzz_1e21_V_per_m2": -4.71, "asymmetry": 0.0, "isotope": "137Ba", "quadrupole_coupling_size_MHz": 26.9, "highest_NQR_line_MHz": 13.4}, "Ir1": {"Vzz_1e21_V_per_m2": 18.5, "asymmetry": 0.0, "Vzz_axis": "along c", "isotope": "191Ir", "quadrupole_coupling_size_MHz": 365, "highest_NQR_line_MHz": 182}, "Ir2": {"Vzz_1e21_V_per_m2": 21.9, "asymmetry": 0.0, "Vzz_axis": "along c", "isotope": "191Ir", "quadrupole_coupling_size_MHz": 431, "highest_NQR_line_MHz": 216}, "Cu": {"Vzz_1e21_V_per_m2": 5.56, "asymmetry": 0.0, "isotope": "63Cu", "quadrupole_coupling_size_MHz": 29.6, "highest_NQR_line_MHz": 14.8}, "Zn": {"Vzz_1e21_V_per_m2": 9.86, "asymmetry": 0.0, "isotope": "67Zn", "quadrupole_coupling_size_MHz": 29.1, "highest_NQR_line_MHz": 8.73}}}, "structure": {"cell": {"a": 4.39, "c": 16.897}, "sites": [["Ba", "2g", 0, 0, 0.3758], ["Ba", "2h", "1/3", "2/3", 0.1186], ["Ir", "1e", "2/3", "1/3", 0], ["Ir", "1f", "2/3", "1/3", 0.5], ["Cu", "1a", 0, 0, 0], ["Zn", "1d", "1/3", "2/3", 0.5]], "relaxed_in": "r²SCAN+rVV10", "starting_structure": "a calculated one from the Open Quantum Materials Database"}, "ground_state": {"method": "r²SCAN+rVV10", "program": "dft", "energy_above_hull_meV_per_atom": 16, "magnetic_order": "none", "kind_of_order_is_decided_in_this_method": false}, "notes_on_the_results": {"notes": ["By Löwdin's projections in the DFT code, Ir1's d orbitals hold 8.34 electrons, and dxy + dx²−y² − (dxz + dyz)/2 − dz² is −0.12, with z along the axis of Vzz; Ir2's d orbitals hold 8.44 electrons, and dxy + dx²−y² − (dxz + dyz)/2 − dz² is −0.03, with z along the axis of Vzz. These counts move charge from anions to cations, so they compare only between sites with like neighbours, and to about 0.03 electron. A positive imbalance makes Vzz more positive, but uneven p orbitals, which aren't counted, often outweigh it.", "The gradient at Ir1 and Ir2 is less sure than the known error says.", "At Ba1, Ba2, Cu and Zn, a coarser mesh of k-points may change the gradient by up to a quarter, or by 0.04 × 10²¹ V/m² where it is small."]}, "run_times": {"this_property": ["r²SCAN+rVV10 single point with electric field gradients (8 atoms, 1,805 k-points): 1.7 min on 4 vCPUs (Intel Xeon).", "r²SCAN+rVV10 single point with electric field gradients on a coarser k-mesh as a check (8 atoms, 900 k-points): 61 s on 4 vCPUs (Intel Xeon).", "r²SCAN+rVV10 single point (8 atoms, 363 k-points): 40 s on 4 vCPUs (AMD EPYC).", "Together these used 13 vCPU-minutes."]}}